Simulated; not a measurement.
{"series": "Crystals of Sn with 2 ligands bound by 2 N", "what_changes": "the ligands, or the crystal's form", "about": "These values are gathered from the members' own records, and the series may have further members that aren't given here. A pair of members is compared in the methods that have both. The methods disagree on it if two put it in opposite orders, each by more than any stated margin, and it's otherwise too close to tell if one is within that margin. Signs are counted likewise. A percentage is null where the mean size is within the margin. Agreement between methods doesn't show that they're right.", "quantities": [{"quantity": "the static energy of sublimation, in kJ/mol", "methods_and_checks": ["Plane-wave PAW DFT in VASP 6.6.1, at 520 eV, without spin–orbit coupling. rev-vdW-DF2 relaxed the crystal, with its cell and in its starting symmetry unless a mode at Γ proved clearly unstable, and the free molecule. r²SCAN-D4, r²SCAN+rVV10 and, in all but the dearest crystals, PBE0-D4 are single points on those structures. The compound is taken to stay this crystal and to evaporate whole: melting, other crystal forms, the loss of a ligand and decomposition weren't calculated, so a value doesn't show that it can be sublimed. In a check against measurements, rev-vdW-DF2 met our marks for enthalpies and temperatures, but missed our mark for changes between like compounds. They're mostly halides, carbonyls, cyclopentadienyls and β-diketonates, with no amide or alkoxide. Some vibrations, single points and gases' shapes were redone after its first scores. On 69 measured crystals the enthalpy's mean error was 13% in rev-vdW-DF2, 13% in r²SCAN-D4, 19% in r²SCAN+rVV10 and 11% in PBE0-D4, with biases of +8%, +3%, +17% and +3%. Part of that is the measurements', as two of one compound differ by 13% on average, in the 39 that have several. In rev-vdW-DF2 the change between 92 like pairs was off by 14 kJ/mol (81% of its mean size), with the right sign in 40 of the 53 changes of 10 kJ/mol or more. On 29, the kelvins at which a measured pressure is reached were off by 8%, 12%, 8% and 12%, in that order of methods, and the pressures by a mean 1.0, 1.6, 1.0 and 1.7 powers of ten. For the 16 metal-organics, hypothetical packings included, log10 of the calculated pressure over the measured one averaged +1.2, +1.9, +0.1 and +2.4, and 9 M(acac)3's entropies of sublimation were 12 to 20% too high, which r²SCAN+rVV10's high enthalpies offset. Hypothetical packings were off by 24% in 25 enthalpies and 15% in 6 temperatures, in rev-vdW-DF2. The worst temperature, ZrBr4's, was off by -44%."], "members": [{"member": "Sn(C7H11N2)2 (C7H11N2 is CN(C)Cc1ccc[n-]1) in P2_1/c, COD 7046166", "rev-vdW-DF2": 128.1, "r²SCAN-D4": 121.6, "r²SCAN+rVV10": 134.7, "PBE0-D4": 121.3}, {"member": "Sn(C8H15N2)2 (C8H15N2 is CC(C)(C)N=C1CCC[N-]1) in P2_1/c, COD 7714164", "rev-vdW-DF2": 128.4, "r²SCAN-D4": 112.6, "r²SCAN+rVV10": 132.1, "PBE0-D4": 109.9}, {"member": "Sn(iPr-amd)2 (iPr-amd is CC(C)N=C(C)[N-]C(C)C) in Pbca, COD 4001956", "rev-vdW-DF2": 128.2, "r²SCAN-D4": 112.9, "r²SCAN+rVV10": 132.4, "PBE0-D4": 107.6}, {"member": "Sn(C8H21N2Si2)2 (C8H21N2Si2 is CC(=N[Si](C)(C)C)[N-][Si](C)(C)C) in Pbcn, COD 4300161", "rev-vdW-DF2": 142.2, "r²SCAN-D4": 122.2, "r²SCAN+rVV10": 138.5, "PBE0-D4": 124.4}], "agreement": {"margin": 2.0, "all methods": {"on_each_member's_sign": {"agree": 4, "disagree": 0}, "on_each_pair's_order": {"agree": 2, "disagree": 0, "too_close_to_tell": 4}}, "r²SCAN-D4 against rev-vdW-DF2": {"on_each_member's_sign": {"agree": 4, "disagree": 0}, "on_each_pair's_order": {"agree": 2, "disagree": 0, "too_close_to_tell": 4}, "mean_difference": -14.4, "mean_absolute_difference_as_percent_of_the_mean_size": 10.9, "mean_absolute_difference_in_changes_between_members_as_percent_of_their_mean_size": 96.5}, "r²SCAN+rVV10 against rev-vdW-DF2": {"on_each_member's_sign": {"agree": 4, "disagree": 0}, "on_each_pair's_order": {"agree": 3, "disagree": 0, "too_close_to_tell": 3}, "mean_difference": 2.7, "mean_absolute_difference_as_percent_of_the_mean_size": 3.5, "mean_absolute_difference_in_changes_between_members_as_percent_of_their_mean_size": 73.9}, "PBE0-D4 against rev-vdW-DF2": {"on_each_member's_sign": {"agree": 4, "disagree": 0}, "on_each_pair's_order": {"agree": 3, "disagree": 0, "too_close_to_tell": 3}, "mean_difference": -15.9, "mean_absolute_difference_as_percent_of_the_mean_size": 12.1, "mean_absolute_difference_in_changes_between_members_as_percent_of_their_mean_size": 99.1}}}, {"quantity": "the temperature at which the crystal's vapour pressure is 133 Pa, in K", "methods_and_checks": ["Plane-wave PAW DFT in VASP 6.6.1, at 520 eV, without spin–orbit coupling. rev-vdW-DF2 relaxed the crystal, with its cell and in its starting symmetry unless a mode at Γ proved clearly unstable, and the free molecule. r²SCAN-D4, r²SCAN+rVV10 and, in all but the dearest crystals, PBE0-D4 are single points on those structures. The compound is taken to stay this crystal and to evaporate whole: melting, other crystal forms, the loss of a ligand and decomposition weren't calculated, so a value doesn't show that it can be sublimed. Every method shares rev-vdW-DF2's harmonic vibrations. The crystal has no thermal expansion or disorder, which overstates the entropy of sublimation and the pressure. The gas is ideal, with one conformer and any mirror image. Above its melting point the real pressure is the liquid's, which is lower. In a check against measurements, rev-vdW-DF2 met our marks for enthalpies and temperatures, but missed our mark for changes between like compounds. They're mostly halides, carbonyls, cyclopentadienyls and β-diketonates, with no amide or alkoxide. Some vibrations, single points and gases' shapes were redone after its first scores. On 69 measured crystals the enthalpy's mean error was 13% in rev-vdW-DF2, 13% in r²SCAN-D4, 19% in r²SCAN+rVV10 and 11% in PBE0-D4, with biases of +8%, +3%, +17% and +3%. Part of that is the measurements', as two of one compound differ by 13% on average, in the 39 that have several. In rev-vdW-DF2 the change between 92 like pairs was off by 14 kJ/mol (81% of its mean size), with the right sign in 40 of the 53 changes of 10 kJ/mol or more. On 29, the kelvins at which a measured pressure is reached were off by 8%, 12%, 8% and 12%, in that order of methods, and the pressures by a mean 1.0, 1.6, 1.0 and 1.7 powers of ten. For the 16 metal-organics, hypothetical packings included, log10 of the calculated pressure over the measured one averaged +1.2, +1.9, +0.1 and +2.4, and 9 M(acac)3's entropies of sublimation were 12 to 20% too high, which r²SCAN+rVV10's high enthalpies offset. Hypothetical packings were off by 24% in 25 enthalpies and 15% in 6 temperatures, in rev-vdW-DF2. The worst temperature, ZrBr4's, was off by -44%."], "members": [{"member": "Sn(C7H11N2)2 (C7H11N2 is CN(C)Cc1ccc[n-]1) in P2_1/c, COD 7046166", "rev-vdW-DF2": 453.0, "r²SCAN-D4": 428.0, "r²SCAN+rVV10": 477.0, "PBE0-D4": 427.0}, {"member": "Sn(iPr-amd)2 (iPr-amd is CC(C)N=C(C)[N-]C(C)C) in Pbca, COD 4001956", "rev-vdW-DF2": 429.0, "r²SCAN-D4": 375.0, "r²SCAN+rVV10": 444.0, "PBE0-D4": 357.0}], "agreement": {"margin": 5.0, "all methods": {"on_each_member's_sign": {"agree": 2, "disagree": 0}, "on_each_pair's_order": {"agree": 1, "disagree": 0}}, "r²SCAN-D4 against rev-vdW-DF2": {"on_each_member's_sign": {"agree": 2, "disagree": 0}, "on_each_pair's_order": {"agree": 1, "disagree": 0}, "mean_difference": -39.5, "mean_absolute_difference_as_percent_of_the_mean_size": 9.0, "mean_absolute_difference_in_changes_between_members_as_percent_of_their_mean_size": 120.8}, "r²SCAN+rVV10 against rev-vdW-DF2": {"on_each_member's_sign": {"agree": 2, "disagree": 0}, "on_each_pair's_order": {"agree": 1, "disagree": 0}, "mean_difference": 19.5, "mean_absolute_difference_as_percent_of_the_mean_size": 4.4, "mean_absolute_difference_in_changes_between_members_as_percent_of_their_mean_size": 37.5}, "PBE0-D4 against rev-vdW-DF2": {"on_each_member's_sign": {"agree": 2, "disagree": 0}, "on_each_pair's_order": {"agree": 1, "disagree": 0}, "mean_difference": -49.0, "mean_absolute_difference_as_percent_of_the_mean_size": 11.1, "mean_absolute_difference_in_changes_between_members_as_percent_of_their_mean_size": 191.7}}}]}